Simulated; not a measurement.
{"formula": "NaMgAs", "space_group": "P4/nmm", "property": "lattice thermal conductivity", "of": {"temperature_K": 300}, "method": {"name": "the phonons' Boltzmann equation with three-phonon, four-phonon and isotope scattering, and wave-like tunnelling between branches, on forces from r²SCAN", "program": "The DFT code, phono3py 4.13 and FourPhonon 1.3, with our own scripts for the force constants", "known_error": "In our test of r²SCAN near 300 K on 7 crystals with such strongly damped phonons, it was typically a factor of 1.4 from the measured value, and mostly too low."}, "notes": ["The conductivity is a mean over directions, for the perfect lattice as it is at 0 K, whether or not that survives to this temperature.", "The force constants were fitted to the forces in 108 randomly displaced supercells, with Born charges found by perturbation theory with r²SCAN.", "The strongest bonds set the cubic forces' share, which says little of a loosely held atom.", "The carriers' medians are weighted by the heat that each mode carries, and that of the free path needn't be the product of the other two. These medians follow whichever modes still carry the heat, so more scattering can raise them.", "Branches are counted from the lowest at each wavevector.", "The phonons' mesh has 2,025 wavevectors, and a listed mode's share of the heat is that of all its equivalent wavevectors together. The modes nearest Γ also stand for the longer waves that the mesh misses, so their shares, and those of the lowest frequencies, depend on the mesh. The four-phonon rates are sampled at random, so the lifetime and share of a mode that is scattered mostly that way can be far off.", "Tunnelling between branches is in the conductivity, and is left out of the shares of the heat and of the medians.", "The grains' walls are taken to scatter every phonon. The values by axis within one grain have the bulk crystal's tunnelling.", "Wavevectors q are in the reciprocal axes of the conventional cell.", "The remaining notes are on the crystal's structure and ground state.", "The gap in r²SCAN is typically 20 to 30% too narrow, by our tests."], "caution": "Some of these results are doubtful; see the notes after them.", "values": {"conductivity_W_per_m_K": 2.3, "conductivity_by_axis_W_per_m_K": {"a": 2.8, "b": 2.8, "c": 1.5}, "isotopically_pure_conductivity_W_per_m_K": 2.4, "conductivity_in_100_nm_grains_W_per_m_K": 1.9, "conductivity_by_axis_within_one_100_nm_grain_W_per_m_K": {"a": 2.3, "b": 2.3, "c": 1.0}, "frequency_below_which_heat_is_carried_in_100_nm_grains_cm-1": {"50%": 83, "90%": 273}, "percent_of_heat_by_the_lowest_three_branches_in_100_nm_grains": 51, "lattice_thermal_diffusivity_mm2_per_s": 1.4, "isochoric_heat_capacity_MJ_per_m3_K": 1.7, "heat_carriers": {"median_free_path_nm": 7.9, "median_speed_km_per_s": 2.5, "median_lifetime_ps": 3.2, "percent_of_heat_capacity_that_carries_half_the_heat": 2.4}, "frequency_below_which_heat_is_carried_cm-1": {"50%": 61, "90%": 265}, "percent_of_heat_by_frequency_cm-1": {"0 to 50": 39, "50 to 100": 24, "100 to 150": 12, "150 to 200": 1, "200 to 250": 9, "250 to 300": 10, "over 300": 4}, "percent_of_heat_by_branch": {"1": 16, "2": 25, "3": 19, "4": 3, "5": 2, "6": 1, "7 to 18": 34}, "modes_that_carry_the_most_heat": [{"branch": 2, "at": "q = (1/15, 0, 1/9)", "equivalent_wavevectors": 8, "frequency_cm-1": 22, "speed_km_per_s": 3.0, "lifetime_ps": 51, "percent_of_heat": 3.9}, {"branch": 3, "at": "q = (1/15, 0, 0)", "equivalent_wavevectors": 4, "frequency_cm-1": 26, "speed_km_per_s": 5.1, "lifetime_ps": 30, "percent_of_heat": 3.8}, {"branch": 3, "at": "q = (0, 0, 1/9)", "equivalent_wavevectors": 2, "frequency_cm-1": 25, "speed_km_per_s": 4.7, "lifetime_ps": 47, "percent_of_heat": 2.7}, {"branch": 2, "at": "q = (1/15, 1/15, 0)", "equivalent_wavevectors": 4, "frequency_cm-1": 25, "speed_km_per_s": 3.4, "lifetime_ps": 42, "percent_of_heat": 2.1}, {"branch": 3, "at": "q = (1/15, 0, 1/9)", "equivalent_wavevectors": 8, "frequency_cm-1": 33, "speed_km_per_s": 4.5, "lifetime_ps": 11, "percent_of_heat": 1.9}, {"branch": 2, "at": "q = (1/15, 1/15, 1/9)", "equivalent_wavevectors": 8, "frequency_cm-1": 28, "speed_km_per_s": 3.2, "lifetime_ps": 22, "percent_of_heat": 1.8}, {"branch": 2, "at": "q = (2/15, 1/15, 1/9)", "equivalent_wavevectors": 16, "frequency_cm-1": 38, "speed_km_per_s": 3.2, "lifetime_ps": 10, "percent_of_heat": 1.3}, {"branch": 1, "at": "q = (1/15, 0, 0)", "equivalent_wavevectors": 4, "frequency_cm-1": 12, "speed_km_per_s": 2.5, "lifetime_ps": 37, "percent_of_heat": 1.2}], "heat_capacity_weighted_anharmonic_linewidth_percent_of_frequency": 5.6, "cubic_forces_at_classical_thermal_displacements_percent_of_harmonic": 19, "four_phonon_percent_of_heat_carrying_phonons_scattering": 21, "tunnelling_percent_of_conductivity": 6}, "structure": {"origin_choice": 2, "cell": {"a": 4.393, "c": 7.111}, "sites": [["Na", "2c", 0.25, 0.25, 0.3674], ["Mg", "2a", 0.75, 0.25, 0], ["As", "2c", 0.25, 0.25, 0.7843]], "relaxed_in": "r²SCAN", "starting_structure": "a measured one from the Crystallography Open Database"}, "ground_state": {"method": "r²SCAN", "program": "dft", "energy_above_hull_meV_per_atom": 0, "magnetic_order": "none"}, "notes_on_the_results": {"notes": ["The conductivity would be 33% higher without four-phonon scattering, and 1% lower in the relaxation-time approximation.", "Our own correction for the longest sound waves, which phono3py's mesh samples poorly, gives 8% of the conductivity.", "Tunnelling isn't calculated again for the mean values without four-phonon scattering, with one isotope of each element and in grains, but is held at 0.15 W/(m K).", "By the fitted force constants, the lowest optical mode at Γ is 81 cm⁻¹, moving the atoms mostly perpendicular to c, with 81% of its kinetic energy on Na and 16% on As; and the lowest mode of the waves that double the cell, at Z, is 39 cm⁻¹, moving the atoms mostly perpendicular to c, with 74% of its kinetic energy on As and 24% on Mg. Under 40 cm⁻¹ the fit can be off by tens of cm⁻¹, and can hide a weak instability.", "At 300 K its phonons are strongly damped. Heat then also shifts their frequencies, which is left out, and can change the value by a third or more.", "A separate calculation of its harmonic spectrum, by frozen waves, found no imaginary mode at its own wavevectors."]}, "run_times": {"this_property": ["Drawing of randomly displaced supercells: 1 s on 4 vCPUs (AMD EPYC).", "r²SCAN single point, 104 runs: from 9 s (18 atoms, 12 k-points) to 30 s (30 atoms, 12 k-points) on 4 vCPUs (AMD EPYC), summing to 30 min.", "r²SCAN single point, 8 runs: from 7 s (30 atoms, 16 k-points) to 14 s (30 atoms, 3×3×3 k-mesh) on 16 vCPUs (AMD EPYC), summing to 87 s.", "r²SCAN DFPT permittivity and Born charges with their ground state (6 atoms, 100 k-points, 600-point k-mesh for the density and further k-points of its own for the field's response): 76 s on 4 vCPUs (AMD EPYC).", "phono3py and FourPhonon, phonon Boltzmann transport with three-phonon scattering and randomly sampled four-phonon processes, after a fit of force constants to given forces (6 atoms, 2,025 three-phonon q-points): 3.2 min on 16 vCPUs (AMD EPYC).", "Together these used 3.3 vCPU-hours."]}}